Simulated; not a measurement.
{"formula": "As2Se2S", "space_group": "R3m", "property": "spin–orbit splittings at the band edges", "method": {"name": "r²SCAN with spin–orbit coupling", "program": "dft", "known_error": "In our tests on 11 semiconductors with no atom heavier than tellurium, r²SCAN's split-off energies were typically 5% under the measured ones (in Carrier and Wei, arXiv:cond-mat/0403409), while its gaps are usually too narrow, and its spin splittings have had only one test against measurement (Sakano et al., arXiv:1205.3005)."}, "notes": ["The bands, and so the gap, were made self-consistent with spin–orbit coupling, with no atom moved.", "Coordinates of k are in the reciprocal axes of the conventional cell."], "caution": "The crystal's structure or ground state is in some doubt; see the notes after the results.", "structure": {"cell": {"a": 3.719, "c": 27.732}, "sites": [["As", "3a", 0, 0, 0], ["As", "3a", 0, 0, 0.2053], ["Se", "3a", 0, 0, 0.3865], ["Se", "3a", 0, 0, 0.602], ["S", "3a", 0, 0, 0.8248]], "relaxed_in": "r²SCAN+rVV10", "starting_structure": "a calculated one from the Open Quantum Materials Database"}, "values": {"r²SCAN_gap_without_the_coupling_eV": 0.81, "r²SCAN_gap_with_the_coupling_eV": 0.71, "valence_top_at": "near k = (0.18, 0, 1.39)", "conduction_bottom_at": "near k = (0.01, 0, 0.03)", "valence_spin_splitting_meV": 36, "conduction_split_off_energy_eV": 0.29, "conduction_spin_splitting_meV": 19, "conduction_spin_splitting_coefficient_α_eV_Å": 0.68}, "measured": ["Measured on As2SSe2 (amorphous): optical gap 1.62 eV (298 K, glass; edge at 15% transmission, 0.178 cm thick (absorption about 8 cm-1), optical transmission).", "Measured on As2SSe2 (amorphous): optical gap 1.62 eV (298 K, photon energy where absorption coefficient is about 8 cm-1, optical transmission).", "Measured on As40S20Se40 (amorphous): optical gap 1.94 eV."], "ground_state": {"method": "r²SCAN+rVV10", "program": "dft", "energy_above_hull_meV_per_atom": 79, "magnetic_order": "none"}, "notes_on_the_results": {"notes": ["Without the coupling, the conduction edge at Γ has three levels within 284 meV. With it, the second pair of levels there lies 313 meV higher than the first, and the third 457 meV higher. That fits one threefold level which the crystal field has split, with a split-off energy of 287 meV, though the levels' orbitals weren't examined.", "Without the coupling, the valence edge isn't a threefold level that lies clear of the other bands, so it gets no split-off energy.", "Spins at the valence edge: the band's two branches lie 36 meV apart. The edge is a valley away from the k-points at which time reversal makes them meet, so it has no linear coefficient. Of such points the band comes nearest to the edge at Γ, 86 meV lower, near which its branches part by 2αk, with α of 0.20 eV Å across [0 0 1] and next to nothing along it.", "Spins at the conduction edge: the band's two branches lie 19 meV apart. The edge lies 0.016 Å⁻¹ from Γ, where time reversal makes them meet, and 3.7 meV lower than the band there. Near Γ they part by 2αk, with a linear coefficient α of 0.68 eV Å across [0 0 1] and next to nothing along it. The spins circle round the point at right angles to k, in Rashba's pattern. Their component along any one axis makes up at most 50% of their squared length, with each direction of k weighted by its splitting squared. Rashba's pattern makes up 100% of the spins' squared length, with the same weights.", "The remaining notes are on the crystal's structure and ground state.", "Another structure of this formula, one from our own calculations in space group P1, lies 77 meV per atom below the crystal.", "At its size, the gap in r²SCAN+rVV10 is typically 20 to 40% too narrow, by our tests, and can be under half the real one."]}, "run_times": {"this_property": ["r²SCAN single point, 2 runs (5 atoms): 5 s (100 k-points) and 8 s (432 k-points) on 4 vCPUs (AMD EPYC).", "r²SCAN single point with band energies, 5 runs (5 atoms, 338 k-points): from 8 s (bands at 12 k-points) to 14 s (bands at 127 k-points) on 4 vCPUs (AMD EPYC), summing to 54 s.", "r²SCAN+SOC single point with band energies (5 atoms, 147 k-points, with a search for the band edges over many further k-points): 13 s on 16 vCPUs (AMD EPYC).", "Together these used 7.9 vCPU-minutes."]}}